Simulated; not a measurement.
{"material": "amorphous SiO₂/largely crystalline HfO₂ with an oxide layer of 75% Ba and 25% Po", "family": "dipole layers between amorphous silica and largely crystalline hafnia", "design": {"dopant": "Ba", "codopant": "Po", "share": 25}, "added_cations_1e14_per_cm2": {"Ba": 5.44, "Po": 1.81}, "method": "Learned potentials made this structure. NEP89 quenched the two films, and PET-MAD relaxed them, and then, with every mass set to 25 u, melted the middle of the stack at 5000 K, held it at 3200 K for 4.5 ps, cooled it to 1400 K in 9 ps and then to 100 K, and relaxed it. r²SCAN at 500 eV (PAW, Γ point, dipole correction) then relaxed it for up to 12 steps, towards 0.12 eV/Å. Atoms tagged 0 stayed where the potentials put them, and those tagged 2 moved as one body. The undoped stacks' and crystalline oxides' values were calculated beforehand in the DFT code, with the same PAW files. A threshold shift is the vacuum step of a blank, which is the same stack with a layer of HfO₂, less this stack's.", "check_against_measurements": "This method missed its check: for six elements, differences between mean shifts were 0.32 V off, where 0.25 was allowed and predicting no change gives 0.44. That supports a large change's direction, and not its size. The other quantities are unchecked. No measured shift was compared for Ba. No measured shift was compared for Po.", "limits": "There is no silicon channel, gate metal or fixed charge, and the layer was put at the interface by hand. The potentials have no explicit long-range electrostatics. PET-MAD's energies favour large dipoles more than r²SCAN's do, so it probably exaggerates differences between layers. The slab's free faces can set its gap. The melt's height is fixed by an assumed volume for each oxide, which the added thickness mostly repeats.", "note": "This is one small glass. Its step scatters from glass to glass by 0.6 to 1.2 V, depending on the layer, so only the mean of many is a prediction. A state's shares are as the DFT code divides it among the atoms, and another division would give other shares.", "zero_of_the_shifts": "The blank only adds HfO₂ to HfO₂, which should shift nothing, yet its vacuum step lies 0.26 ± 0.05 V from that of the stack with no layer, for an unknown cause. So the zero of these shifts is unsure by about that much, and those from the blank were mostly more negative than the measured ones.", "threshold_shift_of_all_cells_V": {"mean": -1.208, "standard_error": 0.083, "cells": 128, "mean_from_the_stack_with_no_layer": -0.944}, "r2SCAN": {"vacuum_step_hafnia_less_silica_eV": -1.137, "slab_gap_eV": 3.888, "highest_filled_state_shares": {"O": 0.92, "Si": 0.04, "Hf": 0.01, "Ba": 0.03, "Po": 0.01}, "lowest_empty_state_shares": {"O": 0.45, "Si": 0.01, "Hf": 0.14, "Ba": 0.01, "Po": 0.38}, "threshold_shift_V": -0.481, "largest_force_left_eV_per_angstrom": 0.589, "dopants": {"Ba": {"effective_coordination_number": 5.5, "oxygen_bond_angstrom": 2.679, "share_of_its_oxygens_on_Si": 0.59, "share_of_its_oxygens_on_Hf": 0.48}, "Po": {"effective_coordination_number": 3.7, "oxygen_bond_angstrom": 2.075, "share_of_its_oxygens_on_Si": 0.38, "share_of_its_oxygens_on_Hf": 0.62}}, "Si_O_Si_bridges": 42, "oxygens_on_one_Si": 12, "O_O_bonds": 0}, "structure_from_the_learned_potentials": {"cell_angstrom": [10.5, 10.5, 30.0], "elements": "O O O O Si O Si O O O O O Si O O Si Si Si O Si Si O O O Si O Si O O Si O O O Si O O O O O Si Si O O Si O O O O O Si Si O O O O O O Si Si O Si O O O Si Si O O Si O O Si O O Hf Hf O O O O O O O O O Hf Hf O Hf O Hf Hf Hf Hf O O Hf O Hf O O O O O O O O Hf Hf O Hf Hf Hf O O O Hf O O O O O O Hf O Hf O O O O O O Hf Hf O O O Hf O O O O Hf Hf O O Ba O Ba Ba O Ba Ba Po O O O Po O O Ba O", "tags": "101100001101111010111001000011101101111100010001011101000000111001010010112112121122211212111222212212111212222211222221211211111212212111122212111111111111111111", "positions_angstrom": [[3.756, 8.879, 9.628], [8.443, 6.073, 7.993], [7.314, 5.064, 15.536], [5.153, 0.033, 12.056], [9.724, 2.888, 8.475], [2.887, 0.908, 8.179], [4.263, 3.494, 7.147], [10.034, 6.24, 5.983], [1.131, 9.344, 10.025], [3.747, 1.216, 13.924], [4.219, 4.968, 6.48], [8.131, 6.156, 10.588], [3.715, 1.643, 9.342], [5.343, 6.678, 10.534], [0.551, 8.386, 12.442], [7.697, 0.242, 6.004], [2.19, 1.683, 13.947], [8.454, 5.959, 6.36], [7.328, 1.346, 11.373], [2.101, 7.738, 12.273], [6.849, 6.848, 11.414], [3.634, 6.554, 8.342], [2.22, 6.694, 6.177], [9.191, 2.778, 12.317], [1.938, 1.7, 7.093], [7.77, 4.581, 5.77], [6.352, 8.117, 6.264], [4.83, 7.526, 6.12], [7.35, 4.001, 9.442], [6.104, 0.428, 10.848], [5.144, 6.34, 14.801], [3.028, 2.708, 6.391], [8.932, 8.861, 9.25], [8.444, 5.129, 9.312], [8.655, 2.882, 7.287], [9.398, 1.844, 9.735], [7.111, 8.285, 11.925], [5.608, 3.829, 13.915], [2.892, 0.888, 10.564], [8.985, 1.573, 11.292], [7.491, 9.409, 8.647], [9.236, 10.458, 5.561], [0.541, 7.594, 8.078], [2.65, 9.756, 10.495], [6.641, 9.567, 5.532], [3.904, 3.24, 8.739], [10.012, 4.357, 9.109], [6.571, 9.775, 9.881], [6.643, 8.289, 7.847], [3.89, 7.24, 9.838], [6.208, 5.265, 14.29], [4.318, 9.128, 14.179], [7.672, 0.173, 7.638], [9.666, 0.184, 11.891], [0.144, 10.117, 7.846], [0.609, 8.67, 5.677], [5.844, 3.1, 6.976], [0.024, 8.908, 8.926], [0.727, 7.261, 6.478], [7.322, 1.73, 5.452], [0.088, 9.886, 12.991], [1.87, 2.019, 15.547], [2.639, 6.882, 10.881], [1.306, 0.767, 5.92], [0.179, 10.134, 6.215], [4.871, 0.084, 13.683], [0.671, 2.4, 7.893], [9.756, 9.544, 14.357], [3.73, 6.478, 6.744], [7.495, 7.1, 5.718], [5.243, 1.441, 9.842], [7.357, 3.101, 6.358], [10.123, 5.514, 20.973], [5.196, 1.844, 20.849], [7.425, 7.075, 24.12], [0.315, 3.778, 20.3], [2.001, 4.722, 19.813], [8.573, 1.825, 24.548], [2.685, 0.447, 19.825], [8.899, 3.576, 22.735], [7.862, 0.134, 18.734], [10.022, 8.762, 20.873], [3.323, 5.322, 24.545], [0.925, 3.572, 22.542], [0.886, 8.824, 24.5], [0.898, 10.219, 20.331], [9.069, 1.716, 18.86], [8.574, 8.823, 24.548], [7.727, 4.798, 17.546], [6.174, 3.577, 22.535], [5.836, 7.01, 20.432], [3.767, 9.345, 19.16], [1.781, 6.526, 18.94], [7.426, 3.575, 24.121], [3.329, 8.829, 24.544], [6.133, 8.826, 24.489], [4.765, 8.827, 23.014], [10.384, 6.751, 18.629], [10.017, 8.826, 23.026], [3.328, 1.826, 24.544], [2.842, 9.171, 11.994], [3.644, 3.575, 22.727], [7.734, 6.729, 18.262], [2.6, 6.272, 17.238], [0.102, 4.293, 15.241], [3.649, 7.076, 22.735], [3.166, 9.442, 17.224], [4.764, 1.827, 23.014], [7.428, 0.074, 24.121], [0.884, 1.827, 24.502], [10.016, 1.826, 23.027], [2.178, 3.574, 24.125], [6.491, 0.307, 20.444], [0.583, 2.905, 18.404], [8.898, 7.078, 22.73], [6.128, 5.326, 24.492], [2.178, 7.075, 24.125], [6.175, 7.074, 22.533], [0.927, 7.078, 22.541], [7.364, 8.479, 20.129], [3.648, 0.078, 22.728], [5.045, 5.18, 20.851], [5.861, 8.607, 16.428], [2.183, 0.075, 24.126], [0.013, 0.084, 18.564], [9.057, 7.068, 20.098], [7.525, 5.764, 20.682], [10.38, 1.717, 20.701], [5.475, 10.358, 18.774], [0.881, 5.33, 24.493], [6.26, 4.009, 18.579], [8.571, 5.328, 24.544], [4.762, 5.325, 23.016], [6.869, 3.853, 20.538], [6.132, 1.828, 24.488], [4.868, 8.859, 20.951], [2.03, 8.388, 19.758], [0.237, 2.826, 16.427], [8.837, 3.856, 19.461], [8.901, 0.075, 22.735], [0.927, 0.074, 22.545], [6.176, 0.074, 22.535], [6.985, 8.809, 18.063], [10.012, 5.328, 23.02], [6.812, 5.819, 12.79], [2.018, 3.046, 13.125], [0.152, 4.757, 12.644], [9.706, 1.044, 16.222], [2.994, 4.773, 14.936], [5.63, 3.813, 11.154], [2.257, 6.7, 13.457], [7.374, 8.446, 14.336], [7.737, 2.293, 14.542], [10.414, 9.695, 16.488], [7.714, 1.923, 20.466], [1.26, 0.411, 13.479], [8.664, 3.024, 17.122], [3.975, 8.063, 15.923], [8.624, 8.89, 16.801], [5.017, 7.644, 18.717], [3.669, 2.792, 19.102], [6.273, 0.371, 14.379]]}, "structure_after_r2SCAN": {"cell_angstrom": [10.5, 10.5, 30.0], "elements": "O O O O Si O Si O O O O O Si O O Si Si Si O Si Si O O O Si O Si O O Si O O O Si O O O O O Si Si O O Si O O O O O Si Si O O O O O O Si Si O Si O O O Si Si O O Si O O Si O O Hf Hf O O O O O O O O O Hf Hf O Hf O Hf Hf Hf Hf O O Hf O Hf O O O O O O O O Hf Hf O Hf Hf Hf O O O Hf O O O O O O Hf O Hf O O O O O O Hf Hf O O O Hf O O O O Hf Hf O O Ba O Ba Ba O Ba Ba Po O O O Po O O Ba O", "tags": "101100001101111010111001000011101101111100010001011101000000111001010010112112121122211212111222212212111212222211222221211211111212212111122212111111111111111111", "positions_angstrom": [[3.761, 8.936, 9.564], [8.443, 6.073, 7.993], [7.309, 5.273, 15.239], [5.156, 0.072, 12.05], [9.724, 2.888, 8.475], [2.887, 0.908, 8.179], [4.263, 3.494, 7.147], [10.034, 6.24, 5.983], [1.149, 9.365, 9.988], [3.71, 1.254, 13.896], [4.219, 4.968, 6.48], [8.179, 6.184, 10.552], [3.715, 1.649, 9.336], [5.393, 6.775, 10.423], [0.574, 8.418, 12.305], [7.697, 0.242, 6.004], [2.153, 1.735, 13.875], [8.454, 5.959, 6.36], [7.335, 1.361, 11.354], [2.124, 7.786, 12.205], [6.88, 6.921, 11.311], [3.634, 6.554, 8.342], [2.22, 6.694, 6.177], [9.173, 2.849, 12.224], [1.938, 1.7, 7.093], [7.77, 4.581, 5.77], [6.352, 8.117, 6.264], [4.83, 7.526, 6.12], [7.356, 4.013, 9.43], [6.105, 0.449, 10.84], [5.06, 6.455, 14.667], [3.028, 2.708, 6.391], [8.929, 8.858, 9.244], [8.456, 5.132, 9.301], [8.655, 2.882, 7.287], [9.391, 1.837, 9.699], [7.189, 8.337, 11.849], [5.48, 3.956, 13.77], [2.879, 0.928, 10.554], [8.984, 1.604, 11.256], [7.491, 9.409, 8.647], [9.236, 10.458, 5.561], [0.541, 7.594, 8.078], [2.656, 9.795, 10.452], [6.641, 9.567, 5.532], [3.904, 3.24, 8.739], [10.012, 4.357, 9.109], [6.551, 9.799, 9.857], [6.643, 8.289, 7.847], [3.921, 7.305, 9.787], [6.108, 5.39, 14.112], [4.262, 9.149, 14.109], [7.672, 0.173, 7.638], [9.693, 0.227, 11.822], [0.144, 10.117, 7.846], [0.609, 8.67, 5.677], [5.844, 3.1, 6.976], [0.024, 8.908, 8.926], [0.727, 7.261, 6.478], [7.322, 1.73, 5.452], [0.096, 9.891, 12.897], [1.847, 2.229, 15.447], [2.692, 6.919, 10.839], [1.306, 0.767, 5.92], [0.179, 10.134, 6.215], [4.823, 0.106, 13.675], [0.671, 2.4, 7.893], [9.76, 9.434, 14.221], [3.73, 6.478, 6.744], [7.495, 7.1, 5.718], [5.241, 1.453, 9.828], [7.357, 3.101, 6.358], [9.762, 6.007, 20.59], [4.785, 2.369, 20.396], [7.068, 7.62, 23.709], [0.117, 4.357, 19.943], [1.825, 5.328, 19.689], [8.215, 2.371, 24.137], [2.366, 1.031, 19.322], [8.542, 4.122, 22.324], [7.554, 0.736, 18.5], [9.648, 9.333, 20.427], [2.965, 5.867, 24.135], [0.568, 4.118, 22.131], [0.528, 9.37, 24.09], [0.612, 10.745, 19.932], [8.779, 2.271, 18.669], [8.217, 9.369, 24.137], [7.662, 5.188, 17.274], [5.816, 4.123, 22.125], [5.453, 7.542, 20.053], [3.386, 9.902, 18.732], [1.811, 7.015, 18.634], [7.068, 4.121, 23.711], [2.971, 9.374, 24.134], [5.775, 9.372, 24.078], [4.407, 9.373, 22.604], [10.377, 7.26, 18.353], [9.659, 9.371, 22.615], [2.97, 2.371, 24.133], [2.87, 9.213, 11.943], [3.287, 4.121, 22.316], [7.719, 7.156, 17.78], [2.401, 6.252, 16.96], [0.093, 4.519, 14.944], [3.291, 7.621, 22.324], [2.794, 9.602, 16.815], [4.407, 2.373, 22.604], [7.07, 0.619, 23.71], [0.526, 2.372, 24.092], [9.658, 2.372, 22.616], [1.82, 4.119, 23.714], [6.064, 0.89, 20.048], [0.48, 3.53, 18.097], [8.54, 7.624, 22.319], [5.77, 5.872, 24.081], [1.82, 7.621, 23.715], [5.817, 7.619, 22.123], [0.569, 7.624, 22.13], [7.034, 8.86, 19.618], [3.29, 0.623, 22.317], [4.74, 5.679, 20.452], [5.689, 8.676, 16.38], [1.825, 0.62, 23.716], [-0.277, 0.761, 18.137], [8.86, 7.554, 19.631], [7.186, 6.328, 20.218], [10.078, 2.301, 20.36], [5.218, 10.703, 18.302], [0.523, 5.875, 24.082], [6.043, 4.514, 18.156], [8.213, 5.873, 24.134], [4.404, 5.87, 22.606], [6.552, 4.433, 20.173], [5.774, 2.374, 24.078], [4.584, 9.469, 20.521], [1.676, 9.026, 19.44], [0.124, 3.102, 16.159], [8.569, 4.401, 19.06], [8.543, 0.621, 22.325], [0.569, 0.62, 22.135], [5.818, 0.62, 22.124], [6.924, 9.432, 17.708], [9.654, 5.874, 22.61], [6.709, 5.891, 12.627], [1.996, 3.024, 12.938], [0.21, 4.782, 12.363], [9.763, 1.379, 15.407], [2.949, 4.788, 14.778], [5.56, 3.884, 11.058], [2.252, 6.768, 13.399], [7.315, 8.44, 14.294], [7.598, 2.408, 14.367], [10.356, 10.156, 16.172], [7.345, 2.503, 20.191], [1.243, 0.4, 13.506], [8.553, 3.265, 16.823], [3.83, 8.089, 15.833], [8.507, 9.54, 16.532], [4.068, 7.823, 18.556], [3.356, 3.513, 18.623], [6.21, 0.395, 14.408]]}, "run_times": ["melt and quench of 2 cells with the learned potential PET-MAD, 64 runs (162 atoms): 1,970 to 12,846 s each on 4 vCPUs (AMD EPYC, Intel Xeon).", "r²SCAN relaxation, 128 runs (162 atoms): 371 to 2,532 s each on 16 vCPUs (AMD EPYC, Intel Xeon).", "HSE06 single point, 4 runs (162 atoms): 584 to 1,464 s each on 16 vCPUs (AMD EPYC, Intel Xeon)."]}